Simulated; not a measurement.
{"formula": "Sr2MgSb2", "space_group": "Cmc2_1", "property": "point defect", "of": {"defect": "Sb vacancy", "site": ["Sb", "4a", 0, 0.4364, 0.7891]}, "method": {"name": "HSE06 supercell at one k-point, with the atoms held where r²SCAN+rVV10 left them after a search in PBEsol, and corrected for its size", "program": "VASP 6.6.1, with our DFT code for the band gap and the permittivities, and pydefect 0.10.1 for the correction", "known_error": "Seven anion vacancies' levels were 0.5 eV from measured ones on average."}, "notes": ["Charges from +3 to −1 were calculated, in a supercell of 50 atoms whose images lie 12.2 Å apart. There, at one mean-value k-point, away from Γ, VASP relaxed twelve defect structures with PBEsol, and then, with r²SCAN+rVV10, the best at each charge that the defect held. A relaxation stops, often at its first step in the second functional, once it is predicted to gain under 4 meV more in the first or 8 meV in the second, and that gain is counted. One that runs out of steps may have up to 50 meV left. The size correction (after Kumagai and Oba) uses a static permittivity of 13.9 to 14.4 by axis. Of two sites it is on the one that is lowest at a charge of +3, by 0.11 eV in PBEsol. Its other charges were started only there, and on another site its levels may differ.", "A shallow level's depth isn't the hybrid's own, since the model takes its mass and permittivity from the study in r²SCAN.", "The remaining notes are on the crystal's structure and ground state.", "Without spin–orbit coupling, a narrow gap in r²SCAN+rVV10 of a compound of Sb, Te, Hg or Tl can be too wide as well as too narrow.", "With spin–orbit coupling a gap in r²SCAN+rVV10 is usually too narrow, so it needn't be nearer the real one than the gap without."], "caution": "Some of these results are doubtful; see the notes after them.", "values": {"host_band_gap_eV": 1.36, "stable_charges": [2, 1, 0], "transition_levels": [{"charges": "+2/+1", "above_valence_band_eV": 0.51, "below_conduction_band_eV": 0.86}, {"charges": "+1/0", "above_valence_band_eV": 1.34, "below_conduction_band_eV": 0.02, "kind": "shallow donor"}]}, "structure": {"cell": {"a": 4.766, "b": 17.834, "c": 7.938}, "sites": [["Sr", "4a", 0, 0.0293, 0], ["Sr", "4a", 0, 0.2027, 0.3264], ["Mg", "4a", 0, 0.4051, 0.1545], ["Sb", "4a", 0, 0.1713, 0.7423], ["Sb", "4a", 0, 0.4364, 0.7891]], "relaxed_in": "r²SCAN+rVV10", "starting_structure": "a calculated one, made by putting other elements into a structure from the Materials Project or the Crystallography Open Database and relaxing it with the learned potential PET-OMat"}, "ground_state": {"method": "r²SCAN+rVV10", "program": "our DFT code", "energy_above_hull_meV_per_atom": 0, "magnetic_order": "none"}, "notes_on_the_results": {"notes": ["VASP then ran HSE06 on five of the defect's structures and on the perfect cell, with the atoms held. Those are the states that were stable in r²SCAN or might become so, and the hybrid hasn't tested any other charge. The valence-band top is the perfect cell's highest level, moved by r²SCAN's step from its k-point to the true top, and the gap of 1.4 eV is HSE06's by our DFT code. These values leave out spin–orbit coupling, which narrows the ground state's gap by 0.16 eV.", "As the Fermi level rises through the gap, the defect's charge goes from +2 to +1, then 0. (+2/+1) lies 0.51 eV above the valence-band top and 0.86 eV below the conduction-band bottom. (+1/0) is shallow: no deeper state of its electron was found, and a hydrogen-like model with a calculated band mass of 0.31 free-electron masses binds it by roughly 0.021 eV. No negative state was found to be stable in the gap (though the crossing (+1/−1) lies only 0.16 eV inside the conduction band).", "Counting from the valence-band top, the study from r²SCAN+rVV10's energies, in the same gap, has (+2/+1) at 0.46 eV; (+1/0) at 1.26 eV.", "At a charge of +2, with one unpaired electron, its 2 nearest Mg (at first 2.95 to 3.02 Å away) move about 0.35 Å outwards, and its 6 nearest Sr (at first 3.35 to 3.45 Å away) move about 0.1 Å outwards. At a charge of +1, its 2 nearest Mg (at first 2.95 to 3.02 Å away) move by under 0.05 Å on average, and its 6 nearest Sr (at first 3.35 to 3.45 Å away) move about 0.05 Å outwards.", "No search was made for a distortion that traps its electron on the host's atoms, and one so light is taken to stay free."]}, "run_times": {"this_property": ["Our DFT code, r²SCAN single point, 2 runs (10 atoms): 13 s (36 k-points) and 25 s (144 k-points) on 4 vCPUs (AMD EPYC).", "Our DFT code, r²SCAN single point with band energies, 3 runs (10 atoms, 36 k-points): from 17 s (bands at 11 k-points) to 43 s (bands at 62 k-points) on 4 vCPUs (AMD EPYC), summing to 80 s.", "Our DFT code, HSE06 single point with band energies (10 atoms, 48 k-points, bands at 2 k-points): 97 s on 16 vCPUs (Intel Xeon).", "Our DFT code, r²SCAN single point with band energies (10 atoms, 72 k-points, bands at 4 k-points): 14 s on 4 vCPUs (Intel Xeon).", "Our DFT code, r²SCAN DFPT Γ-point phonons, permittivity and Born charges with their ground state (10 atoms, 80 k-points, 270-point k-mesh for the density and further k-points of its own for the field's response): 3.3 min on 16 vCPUs (Intel Xeon).", "pydefect, finite-size charge corrections, 17 runs: 1 to 4 s each on 4 vCPUs, summing to 37 s.", "Its runs, timed or not, include those on the perfect crystal, and the semilocal search for the defect's structures."]}}